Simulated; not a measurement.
{"formula": "AuAl2", "space_group": "Fm-3m", "property": "dilute substitutional solute", "of": {"solute": "Sn"}, "method": {"name": "r²SCAN supercell, relaxed in a fixed cell and corrected for its strain", "program": "dft", "known_error": "In pure non-magnetic metals, plain r²SCAN missed 22 measured heats of solution by 0.13 eV on average and up to 0.5, 32 changes of volume by 0.6 Å³ and up to 3.8, with transition metals' the worst, and 18 bindings with a vacancy by 0.07 eV and up to 0.2, and all three heats at saturation were 0.3 to 0.7 eV too high; no compound was checked."}, "notes": ["One atom of Sn took the place of one of Al or Au in a supercell of 48 atoms that repeats every 10.4 Å, and the atoms were relaxed in the fixed cell. Each of two unlike sites was calculated.", "The values leave out spin–orbit coupling."], "values": {"replaces": "Al", "heat_of_solution_from_its_element_eV": 0.21, "chemical_potential_of_the_replaced_atom_for_that_heat_from_its_element_eV": -0.63, "heat_of_solution_at_saturation_eV": 0.26, "change_of_volume_Å3_per_solute_atom": 8.4, "strongest_binding_with_a_neighbouring_vacancy_that_is_not_rare_at_that_chemical_potential_eV": 0.25, "that_vacancy_is_of": "Al"}, "structure": {"cell": {"a": 6.01}, "sites": [["Au", "4a", 0, 0, 0], ["Al", "8c", 0.25, 0.25, 0.25]], "relaxed_in": "r²SCAN", "starting_structure": "a measured one from the Crystallography Open Database"}, "ground_state": {"method": "r²SCAN", "program": "dft", "energy_above_hull_meV_per_atom": 0, "magnetic_order": "none"}, "notes_on_the_results": {"notes": ["Its heat of solution on Al is 0.21 eV, counted from grey Sn (space group Fd-3m). That is for the growth of the host that favours the solute most, with a chemical potential, counted from the element at 0 K, of −0.63 eV for Al, in equilibrium with solid Au₇Al₄ from our own calculations. The heat would be 0.38 eV on Au, in the growth that favours each. So those differences needn't be site preferences. The Sn prefers the site of Al to that of Au by 1.42 eV where the host is grown poorest in Al, and the site of Au to that of Al by 0.47 eV where it is poorest in Au. At saturation the heat on Al is 0.26 eV, with chemical potentials, counted from the elements at 0 K, of 0.00 eV for Sn and −0.58 eV for Al, in equilibrium with elemental Sn and solid Au₂Sn₃ from our own calculations. That heat depends on how stable solid Au₂Sn₃ really is, for which only a predicted structure was used. The higher the heat at saturation, the less dissolves. r²SCAN puts grey tin about 0.1 eV too low beside the metal, which raises a heat that is counted from it.", "With the Sn on Al, relaxing moves the nearest atoms: 4 Au by 0.10 Å outwards; 6 Al by 0.05 Å outwards. The Sn stays on the site, and as nearest neighbours has 4 Au at 2.70 Å and 6 Al at 3.05 Å. By the cell's stress and the host's bulk modulus, each atom of Sn would swell the crystal by 8.4 Å³, or 46% of a mean atom's volume. For the fixed cell's strain, 0.02 eV has been taken off its energy there. This state has no moments, and no run started with one on the solute.", "On Au the Sn would change the volume by +10.6 Å³, and has 8 Al at 2.78 Å.", "Its binding energy with a vacancy of Al at 3.01 Å is 0.25 eV, so they attract. There the Sn, which is on Al, moves 0.15 Å towards the empty site. With other neighbours it is 0.56 eV for Au at 2.60 Å. Each is counted from the solute and the vacancy in cells of their own, with every cell corrected for its strain. A lone vacancy takes 1.26 eV on Al and 2.70 eV on Au, in the growth for which the heat of solution is given. The vacancies' order may differ at other chemical potentials. No other form of a vacancy was sought, such as one in which another element's atom has moved in or two neighbours have bonded, and that can be much cheaper. A kind that takes over 0.3 eV more than the cheapest is rare, and its binding doesn't count.", "No site between the atoms was calculated. Each cell without a vacancy was relaxed again after the Sn had been pushed 0.3 Å off its place, so that no symmetry could hold it. That gained no more than 0.02 eV. The cells with a vacancy kept their starting symmetry. A lower form may still have been missed. Zero-point motion and the entropy of vibrations are left out."]}, "run_times": {"this_property": ["Choice of a supercell: 4 s on 16 vCPUs (Intel Xeon).", "r²SCAN single point, 3 runs (3 atoms, 3,456 k-points): 5 to 6 s each on 4 vCPUs (AMD EPYC), summing to 17 s.", "r²SCAN single point, 6 runs (6×6×6 k-mesh): from 23 s to 90 s (both of those: 47 atoms) on 16 vCPUs (AMD EPYC), summing to 4.5 min.", "r²SCAN relaxation in a fixed cell, 14 runs (3×3×3 k-mesh): from 10 s (48 atoms, 4 steps) to 2.4 min (48 atoms, 5 steps) on 16 vCPUs, summing to 7.6 min.", "Together these used 3.3 vCPU-hours.", "Its runs, timed or not, include those on the perfect crystal, but not any shared ones behind its elements' energies and its competing phases."]}}